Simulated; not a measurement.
{"formula": "Ba2CaWO6", "space_group": "I4/m", "property": "point defect", "of": {"defect": "K on Ba's site"}, "method": {"name": "HSE06 supercell at one k-point, with the atoms held where r²SCAN left them after a search in PBEsol, and corrected for its size", "program": "VASP 6.6.1, with our DFT code for the band gap and the permittivities, and pydefect 0.10.1 for the correction", "known_error": "Only two deep acceptors' levels were checked, which were 0.06 and 0.13 eV deeper than measured; it binds localised holes less deeply than our study in r²SCAN, by up to 2 eV in the widest gaps."}, "notes": ["Charges from +1 to −1 were calculated, in a supercell of 60 atoms whose images lie 10.3 Å apart. There, at one mean-value k-point, away from Γ, VASP relaxed nine defect structures with PBEsol, and then, with r²SCAN, the best at each charge that the defect held. A relaxation stops, often at its first step in the second functional, once it is predicted to gain under 4 meV more in the first or 8 meV in the second, and that gain is counted. One that runs out of steps may have up to 50 meV left. The size correction (after Kumagai and Oba) uses a static permittivity of 24 to 27 by axis.", "This K has no valence electron left to give once the defect's charge is −1, so at +1 the further holes are on the host's atoms. Only the nearest neighbours are listed, so longer bonds may be left out.", "In such a compound of W, HSE06's gap may be too wide as well as too narrow, and the levels' depths err with it.", "The remaining notes are on the crystal's structure and ground state.", "In a wide-gap oxide of Ti, V, Nb, Ta, Mo or W, the gap in r²SCAN is typically 0 to 15% below the measured edge of absorption, by our tests."], "caution": "Some of these results are doubtful; see the notes after them.", "values": {"host_band_gap_eV": 4.33, "stable_charges": [1, -1], "further_charges_may_be_stable": true, "transition_levels": [{"charges": "+1/-1", "above_valence_band_eV": 0.83, "below_conduction_band_eV": 3.5}]}, "structure": {"cell": {"a": 5.928, "c": 8.44}, "sites": [["Ba", "4d", 0, 0.5, 0.25], ["Ca", "2a", 0, 0, 0], ["W", "2b", 0, 0, 0.5], ["O", "4e", 0, 0, 0.2716], ["O", "8h", 0.2442, 0.2998, 0]], "relaxed_in": "r²SCAN", "starting_structure": "a measured one from the Crystallography Open Database"}, "ground_state": {"method": "r²SCAN", "program": "our DFT code", "energy_above_hull_meV_per_atom": 0, "magnetic_order": "none"}, "notes_on_the_results": {"notes": ["VASP then ran HSE06 on three of the defect's structures and on the perfect cell, with the atoms held. Those are the states that were stable in r²SCAN or might become so, and the hybrid hasn't tested any other charge. The valence-band top is the perfect cell's highest level, moved by r²SCAN's step from its k-point to the true top, and the gap of 4.3 eV is HSE06's by our DFT code. These values leave out spin–orbit coupling, which narrows the ground state's gap by 0.02 eV.", "As the Fermi level rises through the gap, the defect's charge goes from +1 to −1. (+1/−1) lies 0.83 eV above the valence-band top and 3.50 eV below the conduction-band bottom. It takes more than one electron at once, but there the charge 0 lies 0.07 eV higher, so near that a negative U isn't shown.", "Counting from the valence-band top, the study from r²SCAN's energies, in the same gap, has (+1/0) unsettled at 0.44 eV; (0/−1) at 0.96 eV. That study's energy at a charge of 0 isn't plain r²SCAN's, whose self-interaction tends to spread a carrier. The trapped hole's energy is taken from its orbital, as calculated in the same structure without that carrier.", "At a charge of −1, it has 12 O at 2.93 to 3.17 Å, where Ba had 12 O at 2.82 to 3.15 Å. At a charge of +1, it has 12 O at 2.67 to 3.31 Å, where Ba had 12 O at 2.82 to 3.15 Å, and lies 0.3 Å off the site, and 2 O atoms have moved 0.7 Å towards the defect's site, and two O have formed a bond of 1.51 Å.", "With self-interaction taken out, the study in r²SCAN traps a hole 0.96 eV from the valence-band top, at a charge of 0. Methods can differ by half an eV or more on such a carrier, even on one structure."]}, "run_times": {"this_property": ["Our DFT code, HSE06 single point with band energies (10 atoms, 4×4×4 k-mesh, bands at 1 k-point): 28 s on 16 vCPUs (AMD EPYC).", "Our DFT code, r²SCAN single point with band energies (10 atoms, 5×5×5 k-mesh, bands at 4 k-points): 5 s on 4 vCPUs (AMD EPYC).", "Our DFT code, r²SCAN DFPT Γ-point phonons, permittivity and Born charges with their ground state (10 atoms, 4×4×4 k-mesh, further k-points of its own for the field's response): 15 s on 16 vCPUs (AMD EPYC).", "pydefect, finite-size charge corrections, 19 runs: 2 to 3 s each on 4 vCPUs (AMD EPYC), summing to 42 s.", "Its runs, timed or not, include those on the perfect crystal, and the semilocal search for the defect's structures."]}}